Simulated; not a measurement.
{"step": "Zn–O + H₂ → Zn–H + H–O", "site": "one of the stack's own Zn–O bonds", "place": "0.2 Å into the amorphous Al₂O₃ from interface 1, amorphous InGaZn₄O₇ under amorphous Al₂O₃", "stack": "amorphous Al₂O₃ on amorphous InGaZn₄O₇", "series": ["the reactions of one bond (at Zn24–O247, one of the stack's own Zn–O bonds) in a stack of amorphous Al₂O₃ on amorphous InGaZn₄O₇, by the reagent", "the step X–Y + H₂ → X–H + H–Y (X and Y are the bond's own atoms), at the bonds of one interface in a stack of amorphous Al₂O₃ on amorphous InGaZn₄O₇, at interface 1, amorphous InGaZn₄O₇ under amorphous Al₂O₃"], "model": "The clean cell has 273 atoms and is 11.0 × 11.0 Å in the plane. It repeats 14 Å of amorphous InGaZn₄O₇ and 11 Å of amorphous Al₂O₃, with no vacuum. The periodic stack has 14 Å of amorphous InGaZn₄O₇ and 11 Å of amorphous Al₂O₃, with two abrupt interfaces and no hydrogen. Both glasses were melted and quenched together, with walls to keep their cations from mixing, on the learned potential NEP89, and then annealed on the learned potential PET-MAD, while a restraint kept the layers from polarising along the normal. This one was chosen from 10 that r²SCAN relaxed, by their energies, gaps, built-in fields and odd coordinations. r²SCAN aged it by keeping whichever of 490 local disturbances lowered it, and relaxed its atoms and its period at a fixed area. The disorder of so small a cell leaves a built-in field of about 0.6 V/nm in the amorphous Al₂O₃, in r²SCAN. It is one model of many possible local structures.", "method": "Plane-wave PAW DFT in our DFT code, with waves that fade out about a cutoff of 510 eV and end at 561, the one k-point (¼, ¼, ¼) and 0.01 eV of Gaussian smearing. A model of springs sketched routes for this step, with its possible partners and the sides from which they meet. PET-MAD and another learned potential followed those, and proposed 2 routes. The meta-GGA r²SCAN took a single point at each one's top, and relaxed the ends of each, with all atoms free in a fixed lattice. It ran a climbing-image nudged elastic band of five inner images on 1 of them. The screened hybrid HSE06 then relaxed that route's ends and band again. The values in the double range-separated hybrid HISS are single points on HSE06's structures. The values in r²SCAN+rVV10 and the GGA RPBE are single points on r²SCAN's structures. The periodic images of each stage's fitted dipole are removed by this study's own model of layered dielectrics. Every functional's start, top and end were solved with a search for lower electronic states. This is one step at one site of one model, and another mechanism can be lower. The energies have no vibrations, tunnelling or temperature.", "known_errors": "Against 10 measured activation energies of H₂'s reaction with dangling bonds and of the H's loss, with zero-point terms, HSE06 was 0.35 eV off on average (16% of their size). That missed our marks, but beat predicting no change between like cases. The others' mean misses were: HISS 0.36 eV (17%), r²SCAN 0.39 eV (18%). At the Si and Ge of a channel, its barriers counted from H₂ in the gas were on average 0.33 eV too low (21%), and its energies to free an H atom 0.48 eV too high (18%). Some of the measured barriers count from H₂ dissolved in the oxide, which could move that first error by 0.1 eV (6%) either way. Those are all in Si, SiGe, SiC or SiO₂, and no other material's, passivant's or step's energy was checked. In 162 cases drawn at random, a wider search from another seed found a top over 0.1 eV lower in r²SCAN for 11, by up to 1.05 eV (65% of its barrier). In 124 cases, VASP's r²SCAN barrier on the same structures differed by 0.01 eV on average (0.9%).", "notes": ["The two paths differ in whether Zn64–O90 changes, so some of the functionals' spread may come from that."], "conventions": "The reaction energy is the end's less the start's. Each is this route's own local minimum, with the reactants or the products side by side, and their lowest form can lie well under it. Atoms keep their numbers in the clean stack, but for added ones and the site's own H, which follow those, and z runs across the layers. Each near atom is given in one periodic image, so a bond may cross the cell's edge. An IAO charge is an atom's charge in our DFT code's intrinsic atomic orbitals.", "bonds_in_HSE06": {"broken": ["In15–O237", "Zn24–O237", "Zn34–O222", "Zn41–O208", "H274–H275"], "formed": ["Ga3–O237", "In15–H274", "Zn24–H274", "Zn34–O143", "O247–H275"]}, "barrier_eV": {"HSE06": 1.58, "HISS": 1.76, "r²SCAN": 1.64, "r²SCAN+rVV10": 1.63, "RPBE": 1.48}, "reverse_barrier_eV": {"HSE06": 0.34, "HISS": 0.42, "r²SCAN": 0.36, "r²SCAN+rVV10": 0.37, "RPBE": 0.25}, "reaction_energy_eV": {"HSE06": 1.24, "HISS": 1.34, "r²SCAN": 1.28, "r²SCAN+rVV10": 1.26, "RPBE": 1.24}, "eV over the neutral site alone and H₂ in the gas": {"start": {"HSE06": 0.73, "HISS": 0.67, "r²SCAN": 0.62, "r²SCAN+rVV10": 0.5, "RPBE": 1.08}, "top": {"HSE06": 2.31, "HISS": 2.43, "r²SCAN": 2.26, "r²SCAN+rVV10": 2.13, "RPBE": 2.56}, "end": {"HSE06": 1.97, "HISS": 2.01, "r²SCAN": 1.9, "r²SCAN+rVV10": 1.76, "RPBE": 2.31}}, "agreement_of_the_functionals": {"spread_of_the_barrier": "0.28 eV, or 18% of HSE06's barrier", "all_give_the_reaction_energy_one_sign": true}, "paths": {"HSE06": {"distance_along_it_angstrom": [0.0, 0.54, 1.47, 2.31, 3.55, 4.59, 5.65], "uncorrected_energy_eV": [0.0, 0.1, 1.18, 1.59, 1.47, 1.33, 1.24], "lengths_angstrom": {"Ga3–O237": [3.62, 3.63, 3.5, 3.18, 2.78, 2.49, 1.97], "In15–O237": [2.09, 2.09, 2.13, 2.13, 2.22, 2.27, 2.87], "In15–H274": [2.56, 2.32, 1.94, 1.87, 1.81, 1.82, 1.78], "Zn24–O237": [2.16, 2.17, 2.3, 2.81, 3.37, 3.38, 3.5], "Zn24–O247": [2.05, 2.05, 2.16, 2.25, 2.22, 2.18, 2.21], "Zn24–H274": [3.21, 2.9, 2.37, 1.81, 1.6, 1.72, 1.92], "Zn34–O143": [2.65, 2.62, 2.58, 2.6, 2.67, 2.09, 2.11], "Zn34–O222": [2.1, 2.11, 2.13, 2.14, 2.15, 2.44, 2.46], "Zn41–O208": [2.22, 2.21, 2.17, 2.16, 2.2, 2.31, 2.74], "O247–H275": [2.0, 1.86, 1.11, 0.99, 0.97, 0.97, 0.97], "H274–H275": [0.74, 0.75, 1.08, 1.42, 2.16, 2.72, 2.78]}}, "r²SCAN": {"distance_along_it_angstrom": [0.0, 0.73, 1.49, 2.2, 3.25, 4.25, 5.27], "uncorrected_energy_eV": [0.0, 0.22, 1.21, 1.65, 1.5, 1.35, 1.28], "lengths_angstrom": {"Ga3–O237": [3.62, 3.59, 3.4, 3.16, 2.81, 2.57, 2.01], "In15–O237": [2.1, 2.1, 2.11, 2.14, 2.21, 2.27, 2.78], "In15–H274": [2.56, 2.26, 2.0, 1.88, 1.81, 1.83, 1.8], "Zn24–O237": [2.15, 2.23, 2.5, 2.83, 3.35, 3.4, 3.47], "Zn24–O247": [2.04, 2.05, 2.13, 2.24, 2.23, 2.17, 2.2], "Zn24–H274": [3.19, 2.71, 2.28, 1.81, 1.59, 1.65, 1.83], "Zn34–O143": [2.58, 2.55, 2.5, 2.5, 2.53, 2.14, 2.12], "Zn34–O222": [2.12, 2.14, 2.17, 2.18, 2.2, 2.43, 2.45], "Zn41–O208": [2.21, 2.19, 2.16, 2.16, 2.18, 2.25, 2.53], "Zn64–O90": [2.21, 2.22, 2.23, 2.23, 2.25, 2.3, 2.64], "O247–H275": [2.0, 1.8, 1.26, 1.0, 0.97, 0.97, 0.97], "H274–H275": [0.74, 0.74, 0.92, 1.37, 2.05, 2.63, 2.78]}}}, "hydrogen's_vibrations_in_r²SCAN": {"moving_atoms_with_all_others_held": ["H274", "H275"], "harmonic_modes_per_cm": {"start": [432, 468, 522, 626, 719, 4387], "top": [524, 732, 1060, 1186, 1603, 2904], "end": [608, 674, 941, 987, 1492, 3548], "H₂ in the gas": [4437]}, "note": "The top's unstable mode needs atoms that are held here, so it isn't among these, and the top's zero-point term keeps a mode too many.", "zero_point_energy_to_add_eV": {"barrier": {"H": 0.053, "D": 0.038}, "top_over_H₂_in_the_gas": {"H": 0.22, "D": 0.16}, "reverse_barrier": {"H": -0.015, "D": -0.011}, "reaction_energy": {"H": 0.068, "D": 0.048}}}, "rates": {"about": "Estimates as (kT/h) exp(−barrier/kT), with any zero-point term above, and with no entropy or tunnelling. They are for atoms that already lie as at that end, so the supply of a reactant isn't in them. A barrier under 0.15 eV has none, nor has a path with no top between its ends, or an end that is held or that lies over a dip. The isotope ratio is from the harmonic partition functions of the modes above. An error of 0.1 eV is a factor of 18 at 125 °C, and of 6 at 400 °C.", "forward at 125 °C": {"log10_per_second": {"HSE06": -7.8, "HISS": -10.0, "r²SCAN": -8.5, "r²SCAN+rVV10": -8.4, "RPBE": -6.5}, "spread_in_decades": 3.5, "rate_over_that_with_D_for_every_moving_H": 0.9}, "forward at 400 °C": {"log10_per_second": {"HSE06": 0.9, "HISS": -0.4, "r²SCAN": 0.5, "r²SCAN+rVV10": 0.5, "RPBE": 1.7}, "spread_in_decades": 2.1, "rate_over_that_with_D_for_every_moving_H": 1.1}, "reverse at 125 °C": {"log10_per_second": {"HSE06": 8.8, "HISS": 7.8, "r²SCAN": 8.6, "r²SCAN+rVV10": 8.4, "RPBE": 9.9}, "spread_in_decades": 2.1, "rate_over_that_with_D_for_every_moving_H": 1.2}, "reverse at 400 °C": {"log10_per_second": {"HSE06": 10.7, "HISS": 10.1, "r²SCAN": 10.6, "r²SCAN+rVV10": 10.5, "RPBE": 11.4}, "spread_in_decades": 1.3, "rate_over_that_with_D_for_every_moving_H": 1.1}}, "electrons_in_HSE06": {"gap of amorphous InGaZn₄O₇, eV": 2.47, "start": {"iao_charges": {"H274": -0.02, "H275": 0.04, "Zn24": 1.55, "O247": -0.95}}, "top": {"iao_charges": {"H274": -0.35, "H275": 0.37, "Zn24": 1.53, "O247": -0.8}, "localised orbitals over the valence edge of amorphous InGaZn₄O₇": [{"eV": 0.59, "spin": "both", "filling": 1.0, "largest_shares": {"H274": 0.29, "O203": 0.16, "O237": 0.14, "O197": 0.09}}]}, "end": {"iao_charges": {"H274": -0.31, "H275": 0.4, "Zn24": 1.54, "O247": -0.77}}}, "ends_in_HSE06": {"start": [{"atom": "H274", "bonds_angstrom": {"H275": 0.741}}, {"atom": "H275", "bonds_angstrom": {"H274": 0.741}}, {"atom": "Zn24", "bonds_angstrom": {"O203": 1.929, "O247": 2.049, "O255": 2.083, "O237": 2.157, "O273": 2.177, "O104": 2.251}}, {"atom": "O247", "bonds_angstrom": {"Al157": 1.705, "Ga9": 1.802, "Zn24": 2.049}, "bond_angles_degrees": [88.3, 123.5, 147.3]}], "end": [{"atom": "H274", "bonds_angstrom": {"In15": 1.783, "Zn24": 1.919}, "bond_angles_degrees": [135.0]}, {"atom": "H275", "bonds_angstrom": {"O247": 0.967}}, {"atom": "Zn24", "bonds_angstrom": {"H274": 1.919, "O203": 1.919, "O255": 2.033, "O104": 2.094, "O273": 2.122, "O247": 2.207}}, {"atom": "O247", "bonds_angstrom": {"H275": 0.967, "Al157": 1.831, "Ga9": 1.953, "Zn24": 2.207}, "bond_angles_degrees": [93.2, 100.4, 103.0, 107.2, 114.8, 134.8]}]}, "near_atoms_in_HSE06_angstrom": {"start": {"H275": [0.46, -0.33, -0.5], "O247": [-0.66, 0.62, 0.86], "H274": [0.81, -0.81, -0.94], "Al157": [-0.45, -0.66, 1.96], "Zn24": [0.76, 2.06, 0.51], "Ga9": [-1.61, 1.3, -0.52], "O94": [0.42, -2.04, 1.24], "O258": [-1.99, -0.25, -1.47], "O237": [-0.06, 1.97, -1.49], "O203": [2.37, 1.0, 0.55], "Zn63": [-1.01, -1.72, -2.26], "In15": [1.38, 1.01, -2.66], "O104": [-1.22, 3.1, 0.74], "O96": [0.41, -2.88, -1.61], "Al185": [3.34, -0.13, -0.27], "O265": [-2.1, -1.25, 2.34], "O137": [0.1, -0.12, 3.45], "O197": [2.83, -0.34, -1.93], "O202": [0.41, -0.72, -3.4], "O273": [0.7, 2.59, 2.62], "Al186": [-1.03, 3.11, 2.46], "In22": [2.08, -2.07, -3.0], "O255": [1.94, 3.77, 0.59], "O143": [2.92, 2.51, -2.16], "Zn34": [3.51, 2.58, 0.42], "Zn31": [-0.38, 3.72, -2.25], "Al144": [2.18, 3.76, 2.5], "Ga3": [-3.36, 3.01, -2.54], "O222": [3.78, 2.56, 2.5], "O78": [0.92, 5.09, -1.6], "O208": [-0.39, 3.34, -4.22], "Zn41": [-2.07, 2.18, -5.1]}, "top, those over 0.1 Å from the start": {"H275": [0.0, 0.0, 0.0], "O247": [-0.62, 0.36, 0.68], "H274": [1.02, 0.64, -0.75], "Al157": [-0.47, -0.8, 2.01], "Zn24": [0.98, 1.93, 0.52], "Ga9": [-1.62, 1.43, -0.63], "O237": [-0.44, 2.07, -1.9], "O203": [2.62, 0.91, 0.91], "In15": [1.3, 1.02, -2.56], "O104": [-1.21, 2.93, 0.71], "Zn31": [-0.47, 3.87, -2.44], "O208": [-0.44, 3.46, -4.41]}, "end, those over 0.1 Å from the start": {"H275": [0.06, -0.23, -0.22], "O247": [-0.44, 0.33, 0.4], "H274": [0.8, 2.18, -1.38], "Zn24": [0.8, 2.14, 0.54], "Ga9": [-1.83, 1.22, -0.64], "O94": [0.45, -2.05, 1.14], "O258": [-2.27, -0.45, -1.37], "O237": [-1.35, 2.01, -2.22], "O203": [2.39, 1.06, 0.64], "Zn63": [-1.13, -1.81, -2.28], "O104": [-1.15, 2.87, 0.72], "O137": [0.13, 0.0, 3.26], "O197": [2.56, -0.37, -1.76], "O202": [0.31, -0.67, -3.31], "In22": [2.01, -2.06, -2.93], "O143": [3.18, 2.61, -1.98], "Zn34": [3.46, 2.68, 0.11], "Ga3": [-3.07, 2.9, -2.58], "O208": [-0.16, 3.6, -4.17], "Zn41": [-2.21, 2.09, -5.19]}}, "other_routes_in_r²SCAN": ["Its end relaxed to the start's bonds, or most of the way."], "run_times": ["r²SCAN relaxation in our DFT code (273 atoms): 41 s on 16 vCPUs (AMD EPYC).", "r²SCAN single point with a search for lower states in our DFT code, 4 runs (273 to 275 atoms): 156 to 251 s each on 16 vCPUs (AMD EPYC).", "sketches of the reaction's routes from a model of springs: 5 s on 2 vCPUs (AMD EPYC).", "searches for saddles and their ends with a learned potential, and not DFT (275 atoms): 7 s on one shared H100.", "r²SCAN single point in our DFT code, 2 runs (275 atoms): 64 to 76 s each on 16 vCPUs (AMD EPYC).", "r²SCAN relaxation of a reaction's end in our DFT code, 4 runs (275 atoms): 88 to 264 s each on 16 vCPUs (AMD EPYC).", "search of the reaction's routes with the learned potential PET-MAD (275 atoms): 994 s on 16 vCPUs (AMD EPYC).", "r²SCAN elastic band in our DFT code (275 atoms): 1,076 s on 16 vCPUs (Intel Xeon).", "HSE06 relaxation in our DFT code (273 atoms): 400 s on 16 vCPUs (AMD EPYC).", "HSE06 single point with a search for lower states in our DFT code (273 atoms): 607 s on 32 vCPUs (AMD EPYC).", "HSE06 relaxation of a reaction's end in our DFT code, 2 runs (275 atoms): 18 to 19 s each on one H100.", "HSE06 elastic band in our DFT code (275 atoms): 95 s on one H200.", "HSE06 single point with a search for lower states in our DFT code (275 atoms): 43 s on one H200.", "HSE06 single point with a search for lower states in our DFT code, 2 runs (275 atoms): 40 s each on one H100.", "HISS single point with a search for lower states in our DFT code, 2 runs (275 atoms): 56 to 67 s each on one H100.", "HISS single point with a search for lower states in our DFT code (273 atoms): 625 s on 32 vCPUs (AMD EPYC).", "HISS single point with a search for lower states in our DFT code (275 atoms): 55 s on one H200.", "RPBE single point with a search for lower states in our DFT code, 4 runs (273 to 275 atoms): 128 to 141 s each on 16 vCPUs (AMD EPYC, Intel Xeon).", "r²SCAN+rVV10 single point with a search for lower states in our DFT code, 4 runs (273 to 275 atoms): 160 to 199 s each on 16 vCPUs (AMD EPYC).", "r²SCAN displacements of hydrogen in our DFT code, 3 runs (275 atoms): 441 to 472 s each on 16 vCPUs (AMD EPYC)."]}